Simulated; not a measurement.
{"series": "Permittivity and gap: anatase TiO₂ with n times 1 In for Ti and 1 interstitial H, in the lowest arrangement found, stress-free", "what_changes": "the share", "about": "These values are gathered from the members' own records, and the series may have further members that aren't given here. A pair of members is compared in the methods that have both. The methods disagree on it if two put it in opposite orders, each by more than any stated margin, and it's otherwise too close to tell if one is within that margin. Signs are counted likewise. A percentage is null where the mean size is within the margin. Agreement between methods doesn't show that they're right.", "quantities": [{"quantity": "1000 over the mean static permittivity", "methods_and_checks": [{"for": ["n = 0"], "about": "DFT in VASP at 0 K, in small ordered cells, from structures that the learned potential PET-MAD proposed. Each functional has its own relaxations. A ferroelectric cell's permittivity is that of one frozen domain. So a dopant or strain that makes it more polar can lower it here, and yet raise it at room temperature, by bringing the Curie point nearer. No such permittivity has a check against measurements. Of the checks against measurements that bear on such cells, r²SCAN+rVV10 passed 1 and missed 2, as the members' records say."}, {"for": ["n = 1 in 16 formula units, Ti₁₅InHO₃₂", "n = 1 in 8 formula units, Ti₇InHO₁₆", "n = 2 in 8 formula units, Ti₆In₂H₂O₁₆"], "about": "DFT in VASP at 0 K, in small ordered cells, from structures that the learned potential PET-MAD proposed. Each functional has its own relaxations. A ferroelectric cell's permittivity is that of one frozen domain. So a dopant or strain that makes it more polar can lower it here, and yet raise it at room temperature, by bringing the Curie point nearer. No such permittivity has a check against measurements. Of the checks against measurements that bear on such cells, r²SCAN+rVV10 passed 1 and missed 3, as the members' records say. It missed the check of changes with doping and alloying. A doped cell is one arrangement in one shape of cell, either of which can decide the sign of a change."}], "members": [{"member": "n = 0", "r²SCAN+rVV10": 21.0, "PBEsol": 19.3, "LDA": 22.4}, {"member": "n = 1 in 16 formula units, Ti₁₅InHO₃₂", "note": "By formal charges, its ions' shifts give a polarisation in µC/cm² of 1.9 in r²SCAN+rVV10, 2.4 in PBEsol and 1.5 in the LDA. Its own record lists a doubt.", "r²SCAN+rVV10": 16.2, "PBEsol": 16.4, "LDA": 20.1}, {"member": "n = 1 in 8 formula units, Ti₇InHO₁₆", "note": "By formal charges, its ions' shifts give a polarisation in µC/cm² of 1.1 in r²SCAN+rVV10, 0.9 in PBEsol and 0.1 in the LDA.", "r²SCAN+rVV10": 18.4, "PBEsol": 17.1, "LDA": 22.5}, {"member": "n = 2 in 8 formula units, Ti₆In₂H₂O₁₆", "note": "By formal charges, its ions' shifts give a polarisation in µC/cm² of 2.9 in r²SCAN+rVV10, 2.8 in PBEsol and 3.3 in the LDA. Its own record lists a doubt.", "r²SCAN+rVV10": 26.0, "PBEsol": 24.1, "LDA": 30.9}], "agreement": {"margin": 0.4, "all methods": {"on_each_member's_sign": {"agree": 4, "disagree": 0}, "on_each_pair's_order": {"agree": 5, "disagree": 0, "too_close_to_tell": 1}}, "PBEsol against r²SCAN+rVV10": {"on_each_member's_sign": {"agree": 4, "disagree": 0}, "on_each_pair's_order": {"agree": 6, "disagree": 0}, "mean_difference": -1.17, "mean_absolute_difference_as_percent_of_the_mean_size": 6.2, "mean_absolute_difference_in_changes_between_members_as_percent_of_their_mean_size": 20.9}, "LDA against r²SCAN+rVV10": {"on_each_member's_sign": {"agree": 4, "disagree": 0}, "on_each_pair's_order": {"agree": 5, "disagree": 0, "too_close_to_tell": 1}, "mean_difference": 3.58, "mean_absolute_difference_as_percent_of_the_mean_size": 17.5, "mean_absolute_difference_in_changes_between_members_as_percent_of_their_mean_size": 33.4}}}, {"quantity": "the permittivity between fields of ±1 MV/cm along the most polarisable axis", "methods_and_checks": [{"for": ["n = 0"], "about": "DFT in VASP at 0 K, in small ordered cells, from structures that the learned potential PET-MAD proposed. Each functional has its own relaxations. Of the checks against measurements that bear on such cells, r²SCAN+rVV10 passed none and missed 1, as the members' records say."}, {"for": ["n = 1 in 16 formula units, Ti₁₅InHO₃₂", "n = 1 in 8 formula units, Ti₇InHO₁₆", "n = 2 in 8 formula units, Ti₆In₂H₂O₁₆"], "about": "DFT in VASP at 0 K, in small ordered cells, from structures that the learned potential PET-MAD proposed. Each functional has its own relaxations. Of the checks against measurements that bear on such cells, r²SCAN+rVV10 passed none and missed 1, as the members' records say. A doped cell is one arrangement in one shape of cell, either of which can decide the sign of a change."}], "members": [{"member": "n = 0", "r²SCAN+rVV10": 57.3, "PBEsol": 62.6, "LDA": 53.1}, {"member": "n = 1 in 16 formula units, Ti₁₅InHO₃₂", "note": "Its own record lists a doubt.", "r²SCAN+rVV10": 70.9, "PBEsol": 77.6, "LDA": 62.0}, {"member": "n = 1 in 8 formula units, Ti₇InHO₁₆", "r²SCAN+rVV10": 71.0, "PBEsol": 74.9, "LDA": 59.8}, {"member": "n = 2 in 8 formula units, Ti₆In₂H₂O₁₆", "note": "Its own record lists a doubt.", "r²SCAN+rVV10": 63.7, "PBEsol": 66.7, "LDA": 48.5}], "agreement": {"margin": 1.9, "all methods": {"on_each_member's_sign": {"agree": 4, "disagree": 0}, "on_each_pair's_order": {"agree": 4, "disagree": 1, "too_close_to_tell": 1}}, "PBEsol against r²SCAN+rVV10": {"on_each_member's_sign": {"agree": 4, "disagree": 0}, "on_each_pair's_order": {"agree": 5, "disagree": 0, "too_close_to_tell": 1}, "mean_difference": 4.72, "mean_absolute_difference_as_percent_of_the_mean_size": 7.2, "mean_absolute_difference_in_changes_between_members_as_percent_of_their_mean_size": 25.9}, "LDA against r²SCAN+rVV10": {"on_each_member's_sign": {"agree": 4, "disagree": 0}, "on_each_pair's_order": {"agree": 4, "disagree": 1, "too_close_to_tell": 1}, "mean_difference": -9.88, "mean_absolute_difference_as_percent_of_the_mean_size": 15.0, "mean_absolute_difference_in_changes_between_members_as_percent_of_their_mean_size": 73.1}}}, {"quantity": "the gap, in eV", "methods_and_checks": [{"for": ["n = 0"], "about": "DFT in VASP at 0 K, in small ordered cells, from structures that the learned potential PET-MAD proposed. Each functional has its own relaxations, but for the hybrids and any G₀W₀, which are on the r²SCAN+rVV10 structures. Of the checks against measurements that bear on such cells, HSE06 passed 1 and missed none, as the members' records say."}, {"for": ["n = 1 in 16 formula units, Ti₁₅InHO₃₂", "n = 1 in 8 formula units, Ti₇InHO₁₆", "n = 2 in 8 formula units, Ti₆In₂H₂O₁₆"], "about": "DFT in VASP at 0 K, in small ordered cells, from structures that the learned potential PET-MAD proposed. Each functional has its own relaxations, but for the hybrids and any G₀W₀, which are on the r²SCAN+rVV10 structures. Of the checks against measurements that bear on such cells, HSE06 passed 1 and missed none, as the members' records say. A doped cell is one arrangement in one shape of cell, either of which can decide the sign of a change."}], "members": [{"member": "n = 0", "r²SCAN+rVV10": 2.55, "PBEsol": 2.14, "LDA": 2.11, "HSE06": 3.69, "dielectric-dependent hybrid": 3.5, "G₀W₀": 3.91}, {"member": "n = 1 in 16 formula units, Ti₁₅InHO₃₂", "note": "Its own record lists a doubt.", "r²SCAN+rVV10": 2.55, "PBEsol": 2.16, "LDA": 2.15, "HSE06": 3.7, "dielectric-dependent hybrid": 3.58}, {"member": "n = 1 in 8 formula units, Ti₇InHO₁₆", "r²SCAN+rVV10": 2.52, "PBEsol": 2.16, "LDA": 2.13, "HSE06": 3.67, "dielectric-dependent hybrid": 3.61}, {"member": "n = 2 in 8 formula units, Ti₆In₂H₂O₁₆", "note": "Its own record lists a doubt.", "r²SCAN+rVV10": 2.51, "PBEsol": 2.14, "LDA": 2.13, "HSE06": 3.67, "dielectric-dependent hybrid": 3.74}], "agreement": {"margin": 0.02, "all methods": {"on_each_member's_sign": {"agree": 4, "disagree": 0}, "on_each_pair's_order": {"agree": 0, "disagree": 4, "too_close_to_tell": 2}}, "PBEsol against r²SCAN+rVV10": {"on_each_member's_sign": {"agree": 4, "disagree": 0}, "on_each_pair's_order": {"agree": 0, "disagree": 0, "too_close_to_tell": 6}, "mean_difference": -0.382, "mean_absolute_difference_as_percent_of_the_mean_size": 15.1, "mean_absolute_difference_in_changes_between_members_as_percent_of_their_mean_size": 113.3}, "LDA against r²SCAN+rVV10": {"on_each_member's_sign": {"agree": 4, "disagree": 0}, "on_each_pair's_order": {"agree": 0, "disagree": 0, "too_close_to_tell": 6}, "mean_difference": -0.402, "mean_absolute_difference_as_percent_of_the_mean_size": 15.9, "mean_absolute_difference_in_changes_between_members_as_percent_of_their_mean_size": 126.7}, "HSE06 against r²SCAN+rVV10": {"on_each_member's_sign": {"agree": 4, "disagree": 0}, "on_each_pair's_order": {"agree": 2, "disagree": 0, "too_close_to_tell": 4}, "mean_difference": 1.15, "mean_absolute_difference_as_percent_of_the_mean_size": 45.4, "mean_absolute_difference_in_changes_between_members_as_percent_of_their_mean_size": 40.0}, "dielectric-dependent hybrid against r²SCAN+rVV10": {"on_each_member's_sign": {"agree": 4, "disagree": 0}, "on_each_pair's_order": {"agree": 0, "disagree": 4, "too_close_to_tell": 2}, "mean_difference": 1.08, "mean_absolute_difference_as_percent_of_the_mean_size": 42.4, "mean_absolute_difference_in_changes_between_members_as_percent_of_their_mean_size": 600.0}}}]}